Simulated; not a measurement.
{"material": "amorphous Y₀.₅Zr₀.₅O₁.₂₇N₀.₃₂ on 4H-SiC", "family": "amorphous insulators on GaN and silicon carbide", "design": {"channel": "4H-SiC", "host": "Y", "guest": "Zr", "share": 0.5, "nitrogen": 0.2}, "what": "one cell of amorphous Y₀.₅Zr₀.₅O₁.₂₇N₀.₃₂", "formula": "Y19Zr19N11O50", "method": "Quenched from the melt with the learned potential PET-MAD, which also gave the vibrations, and relaxed with its cell in r²SCAN (our DFT code). The gap with vibrations is from one snapshot, so its difference from the gap at rest is noisy. A gap is at Γ. It passes over one filled level for every 20 anions, and up to as many empty ones that are spread over fewer than ten atoms. The optical permittivity is from r²SCAN in VASP.", "check_against_measurements": {"summary": "Barriers for holes were compared with 18 photoemission values from three groups, mostly of simple oxides on GaN. A change of insulator within one group's values was 0.63 eV off, against 1.03 eV for predicting no change, but among the metal oxides alone it was hardly better than predicting no change. Barriers for electrons failed the same check (1.6 eV off, no better than no change), and oxynitrides, the interface's own dipole and the other properties are unchecked.", "properties": {"barrier for holes": {"bar": "missed, with an error in a change of 0.63 eV, where 0.5 was allowed and predicting no change gives 1.03", "least_change_taken_as_resolved": "0.65 eV"}}, "failed": {"barrier for electrons": "an error in a change of 1.63 eV, against a bar of 0.50 and 1.60 for predicting no change"}}, "known_limit": "Against 12 measured cases on GaN and SiC, ten of this method's conduction edges were within about 0.8 eV, as often high as low. MgO's was about 3 eV too low, and that of an oxide of Al and Ti 1.5 eV too high. So a change in the barrier for electrons between insulators was no better than predicting none.", "caveats": ["By our own rule, a cell is partly crystallised if its cations' strongest Bragg peak is over half a perfect crystal's. Glassy ones have 0.15 to 0.4 of it, and some lie between.", "The hybrid's gaps of these glasses can miss those of real films by about 2 eV either way. Silica's is 9.9 eV against a measured 8.9 (Afanas'ev and Stesmans, 2000), and MgO's barriers on GaN are 2.3 eV for holes and 0.1 for electrons, against a measured 1.2 and 2.8 (Supardan and colleagues, 2019)."], "quench_ps": 13.8, "partly_crystallised": false, "density_g_cm3": 5.003, "optical_permittivity_zz": 4.444, "gap_ev": {"r2scan": 3.245, "hse06": 4.083, "dielectric_dependent_pbe0": 4.631, "dielectric_dependent_pbe0_with_vibrations": 4.491}, "cations": {"Y": {"anions_around": 6.579, "median_bond_angstrom": 2.33}, "Zr": {"anions_around": 5.737, "median_bond_angstrom": 2.106}}, "largest_force_left_ev_angstrom": 0.03, "structure_from_learned_potential": {"lattice_angstrom": [[11.335, 0.0, 0.0], [0.0, 11.335, 0.0], [0.0, 0.0, 11.335]], "sites_fractional": [["O", 0.1389, 0.2454, 0.0306], ["Y", 0.4631, 0.9726, 0.5331], ["Y", 0.3323, 0.8042, 0.2544], ["O", 0.8175, 0.828, 0.6912], ["N", 0.9421, 0.0519, 0.5869], ["O", 0.7765, 0.6097, 0.9922], ["O", 0.4869, 0.5651, 0.6357], ["Y", 0.3284, 0.4918, 0.2607], ["O", 0.0702, 0.731, 0.5958], ["O", 0.8952, 0.0327, 0.1098], ["Zr", 0.1005, 0.4359, 0.4874], ["O", 0.7047, 0.28, 0.3125], ["O", 0.7317, 0.3585, 0.9034], ["O", 0.7706, 0.043, 0.387], ["N", 0.5086, 0.5836, 0.9228], ["Y", 0.6516, 0.1947, 0.4784], ["O", 0.1062, 0.9075, 0.3924], ["O", 0.9878, 0.5713, 0.4244], ["Zr", 0.2075, 0.9063, 0.9509], ["O", 0.4006, 0.1631, 0.1031], ["O", 0.7547, 0.2973, 0.6327], ["Y", 0.8097, 0.6664, 0.2993], ["O", 0.9187, 0.5296, 0.1878], ["O", 0.0006, 0.1122, 0.3013], ["Zr", 0.5326, 0.2181, 0.1995], ["O", 0.9785, 0.4337, 0.6297], ["O", 0.4974, 0.8689, 0.1887], ["N", 0.8811, 0.2825, 0.1244], ["Zr", 0.9312, 0.2461, 0.6299], ["Zr", 0.548, 0.414, 0.9328], ["Y", 0.7387, 0.9636, 0.01], ["Zr", 0.6496, 0.4634, 0.6242], ["O", 0.9815, 0.7494, 0.2028], ["O", 0.9654, 0.4477, 0.9744], ["O", 0.7268, 0.534, 0.4767], ["O", 0.7241, 0.8155, 0.1967], ["O", 0.5899, 0.0802, 0.9193], ["Y", 0.4801, 0.7091, 0.7719], ["O", 0.8412, 0.7839, 0.4553], ["O", 0.7229, 0.6041, 0.7147], ["O", 0.8837, 0.8256, 0.9319], ["Zr", 0.2013, 0.8565, 0.5419], ["Y", 0.3037, 0.6, 0.9865], ["O", 0.1408, 0.4203, 0.3134], ["Zr", 0.0735, 0.0777, 0.4634], ["Zr", 0.8315, 0.1541, 0.2368], ["Y", 0.0553, 0.4249, 0.8119], ["O", 0.3983, 0.6463, 0.1509], ["Zr", 0.3008, 0.2206, 0.9725], ["Zr", 0.4735, 0.9558, 0.8777], ["O", 0.6721, 0.076, 0.1688], ["Y", 0.5813, 0.6979, 0.0884], ["O", 0.6175, 0.8774, 0.4584], ["O", 0.2571, 0.2745, 0.7898], ["Zr", 0.7612, 0.7208, 0.8501], ["Zr", 0.3638, 0.6318, 0.5068], ["O", 0.0695, 0.0179, 0.9225], ["N", 0.3578, 0.8227, 0.4567], ["O", 0.4719, 0.5763, 0.3781], ["N", 0.4602, 0.3539, 0.2808], ["Zr", 0.5983, 0.4486, 0.3435], ["Y", 0.0317, 0.9351, 0.2106], ["O", 0.3733, 0.3867, 0.9738], ["Zr", 0.7874, 0.4283, 0.0697], ["N", 0.2297, 0.0358, 0.5606], ["Y", 0.9589, 0.1717, 0.9687], ["O", 0.5378, 0.3501, 0.7608], ["Y", 0.1824, 0.104, 0.7423], ["Y", 0.682, 0.1918, 0.793], ["Zr", 0.0805, 0.6144, 0.2713], ["Y", 0.0564, 0.3792, 0.1423], ["Y", 0.3525, 0.4185, 0.7085], ["Y", 0.9459, 0.9447, 0.7805], ["N", 0.3137, 0.0491, 0.8909], ["O", 0.1434, 0.732, 0.9388], ["N", 0.6232, 0.8186, 0.9123], ["O", 0.2227, 0.5356, 0.809], ["Y", 0.9779, 0.6467, 0.0137], ["O", 0.204, 0.8998, 0.1318], ["N", 0.1611, 0.5541, 0.1202], ["Zr", 0.7788, 0.9294, 0.5361], ["N", 0.0089, 0.2303, 0.7809], ["N", 0.2606, 0.4809, 0.5435], ["O", 0.2365, 0.6501, 0.3524], ["O", 0.979, 0.6237, 0.7935], ["Y", 0.893, 0.6443, 0.5901], ["O", 0.5226, 0.0883, 0.3665], ["O", 0.3024, 0.7187, 0.6644], ["O", 0.0673, 0.2562, 0.5066], ["O", 0.6156, 0.3485, 0.0921], ["Zr", 0.6251, 0.9408, 0.2892], ["O", 0.8223, 0.0729, 0.8653], ["O", 0.4764, 0.9038, 0.7138], ["Zr", 0.1426, 0.6984, 0.7564], ["O", 0.6539, 0.062, 0.6192], ["O", 0.1449, 0.8868, 0.7537], ["O", 0.5609, 0.3633, 0.5069], ["O", 0.6743, 0.5534, 0.2089], ["O", 0.3653, 0.8037, 0.9182]]}, "structure_after_r2scan": {"lattice_angstrom": [[11.466, 0.361, 0.051], [0.361, 11.14, 0.146], [0.051, 0.146, 11.386]], "sites_fractional": [["O", 0.1343, 0.2463, 0.022], ["Y", 0.4511, 0.9731, 0.5265], ["Y", 0.3363, 0.8007, 0.258], ["O", 0.8238, 0.8304, 0.6918], ["N", 0.9377, 0.0597, 0.5867], ["O", 0.781, 0.6119, 0.9905], ["O", 0.4871, 0.5638, 0.6355], ["Y", 0.3255, 0.4893, 0.2647], ["O", 0.0716, 0.7342, 0.5985], ["O", 0.8916, 0.0324, 0.1112], ["Zr", 0.1065, 0.4371, 0.4906], ["O", 0.7067, 0.2817, 0.3164], ["O", 0.7375, 0.3554, 0.9059], ["O", 0.768, 0.0402, 0.3857], ["N", 0.514, 0.5796, 0.9244], ["Y", 0.6428, 0.1942, 0.4751], ["O", 0.108, 0.91, 0.3933], ["O", 0.9891, 0.5746, 0.4247], ["Zr", 0.2106, 0.9036, 0.9529], ["O", 0.39, 0.1718, 0.1109], ["O", 0.7544, 0.3005, 0.6297], ["Y", 0.8106, 0.6546, 0.3061], ["O", 0.9263, 0.5332, 0.1918], ["O", 0.9955, 0.1183, 0.3001], ["Zr", 0.5266, 0.2152, 0.1981], ["O", 0.9824, 0.4417, 0.6332], ["O", 0.4989, 0.8662, 0.1983], ["N", 0.8818, 0.285, 0.1284], ["Zr", 0.9306, 0.2561, 0.6299], ["Zr", 0.5526, 0.4049, 0.9307], ["Y", 0.7398, 0.9623, 0.0124], ["Zr", 0.6528, 0.4694, 0.6163], ["O", 0.9858, 0.7552, 0.1975], ["O", 0.9682, 0.4455, 0.9776], ["O", 0.7244, 0.5353, 0.466], ["O", 0.7246, 0.8102, 0.1963], ["O", 0.5821, 0.0828, 0.9135], ["Y", 0.4856, 0.707, 0.7684], ["O", 0.8387, 0.7811, 0.456], ["O", 0.715, 0.6127, 0.7104], ["O", 0.8787, 0.8256, 0.9298], ["Zr", 0.2014, 0.8575, 0.5463], ["Y", 0.3061, 0.5956, 0.9883], ["O", 0.1457, 0.4162, 0.3184], ["Zr", 0.0669, 0.0809, 0.4625], ["Zr", 0.826, 0.1539, 0.237], ["Y", 0.0638, 0.4183, 0.8169], ["O", 0.3977, 0.6437, 0.1489], ["Zr", 0.2977, 0.2202, 0.9696], ["Zr", 0.4752, 0.9555, 0.8734], ["O", 0.6688, 0.0749, 0.1697], ["Y", 0.5799, 0.6965, 0.0869], ["O", 0.6173, 0.8793, 0.4623], ["O", 0.247, 0.2778, 0.7848], ["Zr", 0.7625, 0.7221, 0.8468], ["Zr", 0.363, 0.6273, 0.5081], ["O", 0.0652, 0.0134, 0.9264], ["N", 0.3577, 0.8204, 0.4597], ["O", 0.4684, 0.5823, 0.3725], ["N", 0.4651, 0.354, 0.2865], ["Zr", 0.5983, 0.4502, 0.3386], ["Y", 0.0368, 0.9378, 0.2106], ["O", 0.3761, 0.3821, 0.9526], ["Zr", 0.7855, 0.4304, 0.064], ["N", 0.2281, 0.0371, 0.5588], ["Y", 0.952, 0.1758, 0.968], ["O", 0.5436, 0.3443, 0.7589], ["Y", 0.1787, 0.1044, 0.7419], ["Y", 0.6802, 0.1845, 0.7827], ["Zr", 0.0822, 0.6156, 0.2691], ["Y", 0.0552, 0.3726, 0.1509], ["Y", 0.3565, 0.4144, 0.7167], ["Y", 0.9461, 0.9465, 0.7819], ["N", 0.3105, 0.0495, 0.892], ["O", 0.1451, 0.7325, 0.9396], ["N", 0.6223, 0.8198, 0.9141], ["O", 0.2246, 0.5333, 0.8143], ["Y", 0.9786, 0.6478, 0.0144], ["O", 0.2084, 0.897, 0.132], ["N", 0.1655, 0.5459, 0.1219], ["Zr", 0.7758, 0.9292, 0.537], ["N", 0.006, 0.2287, 0.7806], ["N", 0.2636, 0.4781, 0.5485], ["O", 0.2327, 0.6524, 0.3525], ["O", 0.983, 0.6265, 0.7973], ["Y", 0.9028, 0.6485, 0.5952], ["O", 0.52, 0.0919, 0.3638], ["O", 0.302, 0.7166, 0.667], ["O", 0.0667, 0.2591, 0.5071], ["O", 0.6138, 0.3422, 0.0919], ["Zr", 0.6266, 0.9356, 0.2908], ["O", 0.8203, 0.0737, 0.8701], ["O", 0.4748, 0.9073, 0.7091], ["Zr", 0.1438, 0.6971, 0.7589], ["O", 0.6543, 0.065, 0.6219], ["O", 0.1448, 0.89, 0.752], ["O", 0.5626, 0.3714, 0.5058], ["O", 0.68, 0.5481, 0.2033], ["O", 0.3694, 0.802, 0.9157]]}, "run_times": ["r²SCAN and HSE06 on the channel's crystal in our DFT code (8 atoms): 8 s on 16 vCPUs (Intel Xeon).", "melt, quench and vibrations of the glass with PET-MAD, 6 runs (99 atoms): 1,512 to 1,624 s each on 4 vCPUs (AMD EPYC).", "r²SCAN relaxation of the glass in our DFT code, 6 runs (99 atoms): 198 to 818 s each on 16 vCPUs (AMD EPYC, Intel Xeon).", "levels of the glass in our DFT code, once with HSE06 and twice with dielectric-dependent PBE0, 6 runs (99 atoms): 198 to 499 s each on 16 vCPUs (AMD EPYC, Intel Xeon).", "melt and quench of the insulator on the channel with PET-MAD, 10 runs (272 atoms): 671 to 1,394 s each on 16 vCPUs (AMD EPYC, Intel Xeon).", "r²SCAN relaxation of the stack in our DFT code, 10 runs (368 atoms): 184 to 492 s each on 16 vCPUs (AMD EPYC, Intel Xeon)."]}